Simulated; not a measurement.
{"compound": "Hf2(C7H17N2O)2(OEt)6", "formula": "C26H64Hf2N4O8", "g_per_mol": 917.8, "ligands_with_charges_guessed_from_their_bond_lengths": {"C7H17N2O": "CN(C)CC([O-])CN(C)C, bound by 1 N and 1 O in the start", "OEt": "CC[O-], bound 4 by 1 O, 2 by 1 O to 2 metal atoms in the start"}, "crystal": "This packing is hypothetical. The start is the measured structure of Ti2(C7H17N2O)2(OEt)6 (at 150 K, Hollingsworth et al., 2008, doi:10.1039/b712375b; COD 7003109), with its Ti replaced by Hf. A real crystal of the compound, if there is one, may pack or join in another way, which would probably make it less volatile. Some of its sites were disordered, and only one of each was kept. As it's used here, it's in P-1 and is made of molecules, with 2 C26H64Hf2N4O8 in a primitive cell.", "method": "Plane-wave PAW DFT in VASP 6.6.1, at 520 eV, without spin–orbit coupling. rev-vdW-DF2 relaxed the crystal, with its cell and in its starting symmetry unless a mode at Γ proved clearly unstable, and the free molecule. r²SCAN-D4, r²SCAN+rVV10 and, in all but the dearest crystals, PBE0-D4 are single points on those structures. The compound is taken to stay this crystal and to evaporate whole: melting, other crystal forms, the loss of a ligand and decomposition weren't calculated, so a value doesn't show that it can be sublimed. Each molecule is in a cube that keeps it over 9 Å from its images, with a dipole correction. The crystal's k-mesh is 2×2×1 for its energies, in a primitive cell of 9.1×12.7×16.6 Å, and repeats over at least 10.5 Å for its relaxation. PBE0's exact exchange is cut off at 7 Å in both phases. No other size of molecule was tried in the vapour. Its vibrations weren't calculated, so it has no vapour pressure, and the crystal's stability is untested.", "known_errors": ["In a check against measurements, rev-vdW-DF2 met our marks for enthalpies and temperatures, but missed our mark for changes between like compounds. They're mostly halides, carbonyls, cyclopentadienyls and β-diketonates, with no amide or alkoxide. Some vibrations, single points and gases' shapes were redone after its first scores.", "On 69 measured crystals the enthalpy's mean error was 13% in rev-vdW-DF2, 13% in r²SCAN-D4, 19% in r²SCAN+rVV10 and 11% in PBE0-D4, with biases of +8%, +3%, +17% and +3%. Part of that is the measurements', as two of one compound differ by 13% on average, in the 39 that have several. In rev-vdW-DF2 the change between 92 like pairs was off by 14 kJ/mol (81% of its mean size), with the right sign in 40 of the 53 changes of 10 kJ/mol or more.", "On 29, the kelvins at which a measured pressure is reached were off by 8%, 12%, 8% and 12%, in that order of methods, and the pressures by a mean 1.0, 1.6, 1.0 and 1.7 powers of ten. For the 16 metal-organics, hypothetical packings included, log10 of the calculated pressure over the measured one averaged +1.2, +1.9, +0.1 and +2.4, and 9 M(acac)3's entropies of sublimation were 12 to 20% too high, which r²SCAN+rVV10's high enthalpies offset.", "Hypothetical packings were off by 24% in 25 enthalpies and 15% in 6 temperatures, in rev-vdW-DF2. The worst temperature, ZrBr4's, was off by -44%.", "A second DFT program, our DFT code, repeated 44 early crystals' static energies on the same structures. It differed by a mean 1.5% in r²SCAN+rVV10, but was always lower in rev-vdW-DF2: by 4 to 7% for compounds with carbon, and by up to 18% for halides.", "In small crystals, 680 eV (six tested) or finer grids (five) moved the static energies by 0.6% at most. Another 3 Å on the least vacuum and the mesh's least repeat (eleven) moved them by up to 0.3%, or 2% in SbI3. A larger cell for the vibrations moved six crystals' entropies by up to 1.6%, and their lowest optical modes by up to 7%, but in 39 whose first cell had forces of over 0.04 eV/Å it moved the entropy by up to 6%, and in 17 of those a low mode by 10 to 58%. ", "For a random 30 early molecules of over 35 atoms, a longer search of the gas's shapes, from another seed, gained at most 0.6 kJ/mol (0.3% of the static energy). "], "spin": {"net_unpaired_electrons": "0", "about": "No other spin of the crystal's own molecule was calculated. The monomer's spin was chosen separately."}, "sublimation": [{"change": "Hf2(C7H17N2O)2(OEt)6, crystal → Hf2(C7H17N2O)2(OEt)6, gas", "static_energy_kJ_per_mol": {"rev-vdW-DF2": 196.6, "r²SCAN-D4": 170.7, "r²SCAN+rVV10": 205.6, "PBE0-D4": 155.5, "range": "50.1 kJ/mol, 28% of their mean size"}, "enthalpy_at_298_K_kJ_per_mol_guessed_as_2RT_less": {"rev-vdW-DF2": 191.6, "r²SCAN-D4": 165.7, "r²SCAN+rVV10": 200.7, "PBE0-D4": 150.5, "range": "50.2 kJ/mol, 28% of their mean size"}}, {"change": "1/2 Hf2(C7H17N2O)2(OEt)6, crystal → HfC13H32N2O4 (the monomer), gas", "static_energy_kJ_per_mol": {"rev-vdW-DF2": 180.5, "r²SCAN-D4": 170.2, "r²SCAN+rVV10": 190.4, "PBE0-D4": 159.5, "range": "30.9 kJ/mol, 18% of their mean size"}, "enthalpy_at_298_K_kJ_per_mol_guessed_as_2RT_less": {"rev-vdW-DF2": 175.5, "r²SCAN-D4": 165.3, "r²SCAN+rVV10": 185.5, "PBE0-D4": 154.5, "range": "31.0 kJ/mol, 18% of their mean size"}}], "parts_of_the_first_static_energy_kJ_per_mol": {"parting_the_rigid_molecules_in_rev-vdW-DF2": 206.7, "their_relaxing_in_the_gas_in_rev-vdW-DF2": -10.2, "the_D4_term_of_r²SCAN-D4": 116.8, "the_D4_term_of_PBE0-D4": 180.8}, "in_rev-vdW-DF2": {"mean_bonds_Å": {"relaxed_crystal": {"Hf–O": 2.05, "Hf–N": 2.512, "Hf to Hf (bridged, and perhaps no bond)": 3.528}, "gas": {"Hf–O": 2.051, "Hf–N": 2.502, "Hf to Hf (bridged, and perhaps no bond)": 3.54}}, "crystal": {"density_g_per_cm3": 1.709, "short_contacts_between_molecules_Å": {"O···H": 2.34, "C···H": 2.65, "H···H": 2.19}, "space_group": "P-1", "hall_symbol": "-P 1", "cell_Å_and_degrees": [9.123, 12.742, 16.648, 71.532, 76.776, 82.505], "fractional_sites": "Hf 0.9866 0.3595 0.0094; Hf 0.5661 0.3608 0.5108; O 0.8574 0.3011 0.9558; O 0.1781 0.3282 0.9368; O 0.0211 0.2314 0.1112; O 0.9117 0.5261 0.9476; O 0.7689 0.3105 0.4630; O 0.4522 0.3306 0.4349; O 0.4966 0.2306 0.6119; O 0.6217 0.5300 0.4490; N 0.8173 0.9908 0.2656; N 0.7532 0.3468 0.1243; N 0.6587 0.9959 0.7720; N 0.6855 0.3587 0.6339; C 0.8327 0.8754 0.2658; C 0.8269 0.9971 0.3501; C 0.8383 0.1216 0.9392; C 0.4357 0.2597 0.9449; C 0.8445 0.5884 0.8040; C 0.8544 0.2454 0.8956; C 0.2865 0.2414 0.9266; C 0.9315 0.0540 0.1967; C 0.7896 0.5584 0.9013; C 0.9119 0.1791 0.1830; C 0.7604 0.4044 0.1876; C 0.6108 0.3849 0.0933; C 0.7546 0.2250 0.1658; C 0.7075 0.8835 0.7684; C 0.5576 0.9922 0.8544; C 0.9647 0.1634 0.4627; C 0.4422 0.1437 0.4301; C 0.7980 0.5897 0.3104; C 0.8969 0.2734 0.4122; C 0.3583 0.2555 0.4282; C 0.5883 0.0571 0.6984; C 0.7697 0.5685 0.4075; C 0.5593 0.1818 0.6863; C 0.5904 0.4121 0.6968; C 0.8341 0.4066 0.6070; C 0.7052 0.2371 0.6750; H 0.9453 0.8348 0.2777; H 0.8209 0.8710 0.2025; H 0.7441 0.8288 0.3164; H 0.9417 0.9697 0.3649; H 0.7445 0.9436 0.4003; H 0.8002 0.0823 0.3541; H 0.9367 0.0842 0.9687; H 0.8303 0.0791 0.8922; H 0.7363 0.1071 0.9908; H 0.4773 0.3403 0.9026; H 0.5222 0.1941 0.9340; H 0.4216 0.2588 0.0126; H 0.9074 0.6640 0.7795; H 0.7470 0.6041 0.7720; H 0.9172 0.5199 0.7861; H 0.9592 0.2584 0.8452; H 0.7589 0.2813 0.8623; H 0.3035 0.2367 0.8596; H 0.2444 0.1609 0.9706; H 0.9233 0.0408 0.1354; H 0.0478 0.0244 0.2081; H 0.7234 0.6296 0.9192; H 0.7160 0.4886 0.9224; H 0.9299 0.1967 0.2413; H 0.7591 0.4944 0.1558; H 0.8649 0.3779 0.2123; H 0.6630 0.3850 0.2428; H 0.6056 0.3466 0.0435; H 0.6060 0.4757 0.0657; H 0.5129 0.3619 0.1475; H 0.7271 0.1878 0.1200; H 0.6666 0.2044 0.2257; H 0.7632 0.8385 0.8229; H 0.7894 0.8867 0.7077; H 0.6115 0.8358 0.7706; H 0.4517 0.9511 0.8630; H 0.6156 0.9460 0.9076; H 0.5256 0.0763 0.8597; H 0.8803 0.1002 0.4871; H 0.0024 0.1724 0.5183; H 0.0629 0.1330 0.4215; H 0.3666 0.0840 0.4282; H 0.4880 0.1099 0.4896; H 0.5366 0.1521 0.3742; H 0.7778 0.5152 0.2955; H 0.9158 0.6103 0.2810; H 0.7249 0.6596 0.2801; H 0.9828 0.3366 0.3883; H 0.8662 0.2641 0.3541; H 0.3148 0.2913 0.3674; H 0.2584 0.2445 0.4821; H 0.4796 0.0228 0.7025; H 0.6657 0.0481 0.6389; H 0.8539 0.5048 0.4346; H 0.7815 0.6449 0.4229; H 0.4770 0.1951 0.7434; H 0.4815 0.3745 0.7223; H 0.5709 0.5010 0.6644; H 0.6473 0.4014 0.7513; H 0.8885 0.3892 0.6633; H 0.8191 0.4970 0.5790; H 0.9070 0.3707 0.5586; H 0.7423 0.2192 0.7372; H 0.7951 0.2042 0.6309"}, "gas": {"Hf2(C7H17N2O)2(OEt)6": {"search": "The learned potential OrbMol-v2 relaxed 64 shaken starts, with any groups turned, and no other isomer tried. DFT relaxed the shape that it has in the crystal's start, and the potential's lowest. The second ended lower, by 3.7 kJ/mol.", "ligand_atoms_at_bonding_distance": "Hf has 1 N and 5 O (×2)", "dipole_D": 0.62, "structure_Å": "Hf 0.583 -1.450 -0.923; Hf -0.520 1.352 0.937; O 1.276 -3.150 -0.244; O -1.192 -2.092 -1.440; O 1.153 2.226 1.416; O -1.438 2.882 0.131; O 1.341 -1.345 -2.773; O -1.307 1.387 2.782; O 0.353 -0.658 1.081; O -0.153 0.584 -1.037; N 4.401 -2.338 -4.621; N -4.500 2.667 4.170; N 2.984 -0.770 -0.738; N -2.787 0.297 0.875; C 4.666 -3.530 -5.414; C 4.834 -1.143 -5.333; C -4.856 4.016 4.586; C -4.940 1.690 5.156; C -0.033 -4.960 0.705; C -1.200 -3.814 -3.154; C 1.107 4.356 2.579; C -2.410 5.074 0.436; C 1.274 -0.486 3.373; C 0.363 1.986 -2.982; C 1.346 -4.426 0.328; C -1.986 -3.053 -2.093; C 1.875 3.076 2.274; C -1.521 4.171 -0.413; C 2.993 -2.272 -4.235; C -3.069 2.568 3.893; C 0.670 -1.371 2.292; C -0.661 1.113 -2.278; C 2.692 -1.237 -3.145; C -2.670 1.302 3.126; C 3.166 0.693 -0.857; C 3.664 -1.229 0.486; C -2.780 -1.101 1.353; C -3.463 0.349 -0.435; C 3.566 -1.470 -1.910; C -3.504 1.160 1.845; H 4.102 -3.538 -6.377; H 4.384 -4.427 -4.844; H 5.740 -3.590 -5.648; H 4.252 -0.973 -6.270; H 5.896 -1.240 -5.602; H 4.726 -0.251 -4.699; H -4.356 4.316 5.538; H -4.568 4.735 3.806; H -5.944 4.084 4.738; H -4.424 1.816 6.137; H -6.023 1.796 5.322; H -4.750 0.667 4.801; H -0.671 -5.045 -0.187; H -0.526 -4.280 1.417; H 0.050 -5.955 1.172; H -0.785 -3.116 -3.896; H -1.848 -4.541 -3.670; H -0.358 -4.357 -2.695; H 0.146 4.113 3.059; H 1.685 5.004 3.258; H 0.904 4.914 1.652; H -2.002 5.164 1.454; H -2.476 6.082 -0.004; H -3.428 4.659 0.506; H 2.195 0.005 3.022; H 1.529 -1.109 4.246; H 0.566 0.292 3.691; H 1.223 1.389 -3.319; H -0.094 2.453 -3.871; H 0.717 2.788 -2.314; H 1.990 -4.397 1.233; H 1.835 -5.122 -0.384; H -2.855 -2.547 -2.561; H -2.397 -3.761 -1.343; H 2.095 2.540 3.220; H 2.849 3.320 1.805; H -0.506 4.614 -0.489; H -1.924 4.118 -1.446; H 2.698 -3.256 -3.832; H 2.330 -2.064 -5.109; H -2.780 3.424 3.260; H -2.458 2.627 4.826; H 1.361 -2.190 2.034; H -0.256 -1.841 2.677; H -0.953 0.268 -2.926; H -1.562 1.705 -2.053; H 2.879 -0.219 -3.551; H -2.822 0.414 3.777; H 2.699 1.192 0.004; H 2.683 1.059 -1.769; H 4.246 0.945 -0.895; H 3.493 -2.306 0.614; H 3.256 -0.690 1.350; H 4.753 -1.033 0.428; H -2.261 -1.163 2.318; H -3.819 -1.466 1.484; H -2.262 -1.732 0.619; H -3.467 1.387 -0.796; H -2.917 -0.290 -1.143; H -4.508 -0.010 -0.352; H 3.565 -2.548 -1.679; H 4.615 -1.154 -2.076; H -3.617 2.152 1.380; H -4.516 0.758 2.053"}, "HfC13H32N2O4 (the monomer)": {"search": "The learned potential OrbMol-v2 relaxed 64 shaken starts, with its groups turned and its ligands swung about the metal. DFT relaxed the shape that it has in the crystal's start, and the potential's lowest. The second ended lower, by 4.7 kJ/mol. The potential then pulled loose donor atoms onto the metal, and searched again if that helped. DFT relaxed the result, which lowered it by 1.6 kJ/mol.", "net_unpaired_electrons": 0, "ligand_atoms_at_bonding_distance": "Hf has 2 N and 4 O", "dipole_D": 3.2, "structure_Å": "Hf 0.008 0.070 -0.246; O -0.452 -1.411 0.981; O 1.162 -0.792 -1.551; O -1.600 0.241 -1.317; O 0.755 1.975 -0.205; N 2.052 0.152 1.353; N -1.159 1.506 1.490; C 3.169 -0.529 0.669; C 1.843 -0.507 2.655; C -2.465 -2.631 0.338; C 1.185 -3.197 -1.861; C -1.725 -0.489 -3.626; C -1.258 -2.523 1.265; C 1.685 -1.833 -2.327; C -2.441 0.133 -2.433; C 2.343 1.607 1.508; C 1.131 2.437 1.060; C -2.091 2.378 0.741; C -1.904 0.794 2.541; C -0.070 2.336 2.061; H 4.103 -0.450 1.262; H 3.320 -0.085 -0.322; H 2.919 -1.592 0.539; H 2.764 -0.463 3.271; H 1.557 -1.552 2.485; H 1.027 -0.025 3.207; H -2.142 -2.733 -0.710; H -3.092 -1.728 0.408; H -3.080 -3.508 0.602; H 1.454 -3.368 -0.806; H 1.625 -4.004 -2.470; H 0.089 -3.255 -1.944; H -0.841 0.109 -3.897; H -2.397 -0.542 -4.498; H -1.386 -1.509 -3.385; H -1.607 -2.469 2.319; H -0.650 -3.449 1.185; H 2.794 -1.806 -2.281; H 1.409 -1.675 -3.389; H -2.817 1.140 -2.706; H -3.326 -0.480 -2.166; H 3.178 1.867 0.840; H 2.656 1.838 2.545; H 1.454 3.498 1.011; H -2.871 1.762 0.275; H -1.537 2.901 -0.049; H -2.555 3.117 1.425; H -1.237 0.097 3.065; H -2.708 0.208 2.074; H -2.353 1.499 3.269; H 0.253 1.885 3.011; H -0.460 3.342 2.306"}}}, "run_times": ["r²SCAN single point on a molecule, to choose its spin, in VASP (104 atoms): 107 s on 32 vCPUs (AMD EPYC).", "rev-vdW-DF2 relaxation of a crystal and its cell in VASP (208 atoms): 2,166 s on 32 vCPUs (AMD EPYC).", "single points on a crystal, up to r²SCAN+rVV10, in VASP (208 atoms): 613 s on 32 vCPUs (Intel Xeon).", "single points on a crystal, up to PBE0, in VASP (208 atoms): 6,908 s on 32 vCPUs (AMD EPYC).", "rev-vdW-DF2 single point on a molecule in its crystal's shape, in VASP, 2 runs (104 atoms): 318 to 340 s each on 32 vCPUs (AMD EPYC, Intel Xeon).", "a search of a molecule's shapes, with the learned potential OrbMol-v2, 4 runs (52 to 104 atoms): 225 to 788 s each on 8 vCPUs (AMD EPYC, Intel Xeon).", "rev-vdW-DF2 relaxation of a molecule in VASP, 2 runs (104 atoms): 2,678 to 4,275 s each on 32 vCPUs (AMD EPYC, Intel Xeon).", "single points on a molecule, up to r²SCAN+rVV10, in VASP (104 atoms): 806 s on 32 vCPUs (AMD EPYC).", "single points on a molecule, up to PBE0, in VASP (104 atoms): 2,101 s on 32 vCPUs (AMD EPYC).", "r²SCAN single point on a molecule, to choose its spin, in VASP (52 atoms): 78 s on 16 vCPUs (Intel Xeon).", "rev-vdW-DF2 relaxation of a molecule in VASP, 3 runs (52 atoms): 965 to 2,758 s each on 16 vCPUs (AMD EPYC, Intel Xeon).", "single points on a molecule, up to r²SCAN+rVV10, in VASP (52 atoms): 291 s on 16 vCPUs (Intel Xeon).", "single points on a molecule, up to PBE0, in VASP (52 atoms): 454 s on 16 vCPUs (Intel Xeon)."]}